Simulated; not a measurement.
{"formula": "Ba2Pd2Ga", "space_group": "Immm", "property": "orbital make-up of the electronic states", "method": {"name": "r²SCAN, with Löwdin's projections of the states", "program": "our DFT code", "known_error": "In our tests on 61 crystals, our DFT code and VASP agreed within 0.05 eV on a centre and 1 point on a share nine times in ten, but another choice of orbitals often changes a share by 10 to 60% of itself, and typically moves a centre by 0.1 eV, or by 0.3 for an early metal's d and 0.7 for a metal's p."}, "notes": ["Our DFT code projects the states on free atoms' orbitals, made orthogonal by Löwdin's method, and our own script averages over energy, so counts and shares are approximate.", "A shell's centre is the mean energy of the middle 80% of its filled states, over all its element's atoms, and its marks are the means around their 10% and 90% points. Its count includes its share of the bonds, so a formally empty shell has one too.", "Energies are from the Fermi level, and states are counted down to −12 eV, or −17 for Ba 5p, Ga 4s and Ga 4p. A shell may have gaps between its marks, so its centre is a mean and needn't be a level. Weight in a distant band can pull a mark far out, and the centre too.", "Densities of states are of both spins, and are converged to about 5%, except beside narrow peaks and in dips. Those at the Fermi level are averaged over about 0.1 eV, so beside a steep edge they take in its tail.", "The rest of the states lies in shells that aren't named, such as most elements' outer s, or in no orbital, as between the atoms. Most metals' empty p shells aren't projected on, so their neighbours' counts and shares take in part of that weight.", "The empty d shell of Ba is projected on for the shares, and not for the counts.", "The d shell of Ba is wide enough to take in part of the neighbours' states, so its weight at the Fermi level can be too high.", "These states are calculated without spin–orbit coupling, which would split Ba 5p."], "caution": "The crystal's structure or ground state is in some doubt; see the notes after the results.", "values": {"filled_shells": {"Ba 5p": {"electrons_per_atom": 6.0, "centre_eV": -13.95, "lower_mark_eV": -14.4, "upper_mark_eV": -13.6}, "Pd 4d": {"electrons_per_atom": 9.5, "centre_eV": -2.85, "lower_mark_eV": -3.8, "upper_mark_eV": -2.0}, "Ga 4s": {"electrons_per_atom": 1.5, "centre_eV": -6.01, "lower_mark_eV": -7.0, "upper_mark_eV": -1.3}, "Ga 4p": {"electrons_per_atom": 2.6, "centre_eV": -1.94, "lower_mark_eV": -5.0, "upper_mark_eV": -0.1}}, "states_at_the_fermi_level_per_eV_per_atom": 0.61, "mean_states_per_eV_per_atom_in_ranges_from_the_fermi_level": {"−1.5 to 0 eV": 0.48, "−0.3 to 0 eV": 0.76, "0 to 0.3 eV": 0.39, "0 to 1.5 eV": 0.62}, "shares_at_the_fermi_level_percent": {"Ba 5d": 35, "Ga 4p": 34, "Pd 4d": 17, "Ga 4s": 1, "the rest": 13}, "states_at_the_fermi_level_per_eV_per_atom_of_its_element": {"Ba 5d": 0.53, "Pd 4d": 0.26, "Ga 4s": 0.038, "Ga 4p": 1.03}}, "structure": {"cell": {"a": 4.416, "b": 5.97, "c": 10.209}, "sites": [["Ba", "4i", 0, 0, 0.3118], ["Pd", "4g", 0, 0.2335, 0], ["Ga", "2b", 0, 0.5, 0.5]], "relaxed_in": "r²SCAN", "starting_structure": "a calculated one from the Alexandria database"}, "ground_state": {"method": "r²SCAN", "program": "our DFT code", "energy_above_hull_meV_per_atom": 49, "magnetic_order": "none"}, "notes_on_the_results": {"notes": ["Within 1.5 eV of the Fermi level the density of states, per eV and atom and averaged over about 0.1 eV, is highest (0.79) at −0.10 eV. It stays above half of that from −0.72 to +0.13 eV. Within 1.5 eV of the Fermi level it is lowest (0.29) at −0.95 eV.", "The remaining notes are on the crystal's structure and ground state.", "Another structure of this formula, one built by analogy with a form of Ca₂Pd₂Ga, in space group C2/c, lies 25 meV per atom below the crystal."]}, "run_times": {"this_property": ["Our DFT code, r²SCAN single point with density of states, 2 runs (5 atoms, 9×9×9 k-mesh, 16×16×16 k-mesh for the density of states): 30 to 42 s each on 16 vCPUs (Intel Xeon).", "Of these, the runs added for the analysis of the shells (methods run: r²SCAN) used 11 vCPU-minutes.", "Of these, the runs added for the analysis of the Fermi level (methods run: r²SCAN) used 8.0 vCPU-minutes.", "A calculation may also rest on runs that weren't added for it."]}}